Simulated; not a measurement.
{"formula": "Cu8Zn", "space_group": "I4/mmm", "property": "plasma frequency and Fermi velocity", "method": {"name": "r²SCAN", "program": "The DFT code and BoltzTraP2 26.3.1", "known_error": "In our tests on 28 metals, its plasma frequencies missed the measured ones by 13% in the median and were mostly too high, most of all in the magnets Fe and FeSn, at 1.7 and 2.6 times the measured."}, "notes": ["BoltzTraP2 interpolated the bands from 8352 irreducible k-points. The sums over the Fermi surface are at 300 K, without spin–orbit coupling. The plasma frequency is Drude's, unscreened. All electrons are taken to have one mean free path λ, which isn't calculated. Correlations that make electrons heavier are left out."], "structure": {"cell": {"a": 7.625, "c": 3.606}, "sites": [["Cu", "8h", 0.3322, 0.3322, 0], ["Cu", "8i", 0.3348, 0, 0], ["Zn", "2a", 0, 0, 0]], "relaxed_in": "r²SCAN", "starting_structure": "a calculated one from the Alexandria database"}, "values": {"plasma_frequency_eV": 8.26, "rms_fermi_velocity_1e5_m_per_s": 10.3, "resistivity_times_mean_free_path_1e-16_ohm_m2": 7.73, "lowest_plasma_frequency_eV": 8.07, "highest_plasma_frequency_eV": 8.63, "resistivity_times_mean_free_path_along_best_axis_1e-16_ohm_m2": 7.24, "resistivity_times_mean_free_path_along_worst_axis_1e-16_ohm_m2": 8.0}, "ground_state": {"method": "r²SCAN", "program": "dft", "energy_above_hull_meV_per_atom": 0, "magnetic_order": "none"}, "notes_on_the_results": {"notes": ["The plasma frequency is 8.07 eV in the ab plane and 8.63 along c, with a root mean square of 8.26. On their own k-mesh, these sums have 0.29 states per eV and atom at the Fermi level.", "The resistivity times λ is 8.00 × 10⁻¹⁶ Ω m² in the ab plane and 7.24 along c, with a harmonic mean of 7.73."]}, "run_times": {"this_property": ["r²SCAN single point with band energies, 2 runs (9 atoms, 375 k-points): 19 s (bands at 78 k-points) and 25 s (bands at 210 k-points) on 4 vCPUs (AMD EPYC).", "r²SCAN single point with band energies, 22 runs (9 atoms, 375 k-points): from 10 s (bands at 773 k-points) to 51 s (bands at 835 k-points) on 16 vCPUs, summing to 5.8 min.", "BoltzTraP2, band interpolation and Boltzmann transport, 5 runs (9 atoms, 7 bands): from 14 s (210 irreducible k-points) to 94 s (3,091 irreducible k-points) on 4 vCPUs (AMD EPYC), summing to 2.7 min.", "BoltzTraP2, band interpolation and Boltzmann transport (9 atoms, 7 bands, 8,352 irreducible k-points): 5.9 min on 32 vCPUs (AMD EPYC).", "Together these used 4.9 vCPU-hours."]}}